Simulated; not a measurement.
{"formula": "AgIn6Bi2", "space_group": "P2_1/c", "property": "relaxed structure and formation energy", "method": {"name": "r²SCAN+rVV10", "program": "dft"}, "notes": ["The values with spin–orbit coupling rest on a further run, with no atom moved. All the others leave it out.", "The hull is built from a list of measured and predicted phases of these elements, in the same method. Most of those were relaxed by a learned potential and then loosely by DFT, which in a few left the potential's cell as it was.", "In our tests the cohesive energies of 22 transition metals missed by 0.4 eV per atom on average, and a compound carries its elements' errors in proportion.", "Without spin–orbit coupling, which lowers free atoms of Tl, Pb, Bi and Po, the cohesive energy is too high.", "The states at the Fermi level are averaged over about 0.1 eV.", "A label such as In1 counts that element's sites, in the structure's order.", "The formation energy is relative to fcc Ag, fcc In and rhombohedral Bi.", "Our list of phases has no other structure of this formula, so none was compared."], "values": {"formation_energy_eV_per_atom": 0.045, "energy_above_hull_meV_per_atom": 80, "cohesive_energy_eV_per_atom": 2.64, "band_gap_eV": 0.0, "states_at_fermi_level_per_eV_per_atom": 0.45, "unenhanced_sommerfeld_coefficient_mJ_per_K2_per_mol_of_atoms": 1.06, "density_g_per_cm3": 8.47, "volume_Å3_per_atom": 26.46, "magnetic_order": "none", "formation_energy_with_spin_orbit_eV_per_atom": 0.047, "band_gap_with_spin_orbit_eV": 0.0, "states_at_fermi_level_with_spin_orbit_per_eV_per_atom": 0.46, "dimensions_of_bonding": 3, "is_polar": false, "nearest_neighbours_Å": {"Ag–In": 2.91, "Ag–Bi": 3.09, "In–In": 3.21}, "neighbours": {"Ag": "6 In (2 at 2.91, 2 at 2.92 and 2 at 2.99 Å) and 2 Bi at 3.09 Å", "In1": "2 Ag at 2.91 and 2.99 Å, 3 Bi (1 at 3.19, 1 at 3.27 and 1 at 3.28 Å) and 5 In at 3.21 to 3.54 Å", "In2": "1 Ag at 2.92 Å, 5 In at 3.23 to 3.42 Å and 4 Bi (1 at 3.32, 1 at 3.38 and 2 at 3.40 Å)", "In3": "8 In at 3.21 to 3.54 Å and 4 Bi at 3.48 to 3.66 Å", "Bi": "1 Ag at 3.09 Å and 11 In at 3.19 to 3.66 Å [distorted anticuboctahedron]"}, "lowest_mixture_of_other_formulas": [{"formula": "InBi", "space_group": "F-43m", "share_of_atoms": 0.444, "formation_energy_eV_per_atom": -0.04, "structure_is_from": "the Materials Project"}, {"formula": "AgIn2", "space_group": "Fm-3m", "share_of_atoms": 0.333, "formation_energy_eV_per_atom": -0.053, "structure_is_by_analogy": true}, {"formula": "In", "share_of_atoms": 0.222}], "energy_above_that_mixture_meV_per_atom": 80}, "structure": {"cell": {"a": 7.96, "b": 9.086, "c": 6.639, "beta": 97.28}, "sites": [["Ag", "2a", 0, 0, 0], ["In", "4e", 0.0162, 0.1973, 0.6427], ["In", "4e", 0.329, 0.5563, 0.7342], ["In", "4e", 0.3819, 0.2493, 0.9994], ["Bi", "4e", 0.2679, 0.5759, 0.2185]], "relaxed_in": "r²SCAN+rVV10", "before_relaxation": {"source": "a calculated one from the Alexandria database", "space_group": "P2_1/c", "cell": {"a": 7.905, "b": 9.358, "c": 6.802, "beta": 96.09}, "sites": [["Ag", "2a", 0, 0, 0], ["In", "4e", 0.0195, 0.1929, 0.6205], ["In", "4e", 0.3245, 0.554, 0.7426], ["In", "4e", 0.3888, 0.243, 0.9796], ["Bi", "4e", 0.277, 0.5803, 0.2294]]}}, "notes_on_the_results": {"notes": ["DFT reaches this structure both by itself and after a learned potential has taken the relaxation's first steps. No distortion of lower symmetry was looked for, except any that an order of spins or orbitals brings, so the crystal may be unstable against one.", "The InBi in the mixture lies 13 meV per atom below a measured form, which is in space group P4/nmm (COD 9008957).", "The AgIn₂ in the mixture lies 4 meV per atom below a measured form, which is in space group I4/mcm (COD 1509415).", "No lower state came from starting with parallel or opposed spins."], "on_the_method": {"known_error": "On compounds with a large volume per atom in our tests, it missed measured formation enthalpies by 0.06 eV per atom and volumes by 1.7% on average. Its competing phases and elements may have used any of our builds. Put on one zero, their energies agreed within 0.13 meV per atom in nine of ten, but about one magnetic run in fifty ended in another state."}}, "run_times": {"relaxation_and_ground_state": ["The learned potential PET-MAD, first guess at the structure, which DFT may not use (18 atoms): 12 s on 4 vCPUs (Intel Xeon).", "r²SCAN+rVV10 single point, 11 runs: from 12 s (18 atoms, 72 k-points, light settings) to 62 s (36 atoms, 36 k-points, spin-polarised, light settings) on 16 vCPUs, summing to 5.2 min.", "r²SCAN+rVV10 relaxation, 4 runs (18 atoms): from 26 s (36 k-points, 7 steps) to 2.2 min (180 k-points, 8 steps) on 16 vCPUs (Intel Xeon), summing to 4.8 min.", "r²SCAN+rVV10 single point with band energies (18 atoms, 90 k-points, bands at 165 k-points): 61 s on 16 vCPUs (Intel Xeon).", "r²SCAN+rVV10 single point with density of states (18 atoms, 40 k-points, 320-point k-mesh for the density of states): 29 s on 16 vCPUs (Intel Xeon).", "r²SCAN+rVV10+SOC single point with density of states (18 atoms, 40 k-points, 320-point k-mesh for the density of states): 91 s on 16 vCPUs (Intel Xeon).", "Together these used 3.5 vCPU-hours."]}}